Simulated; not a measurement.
{"formula": "ScMn2Pd9", "space_group": "P4/mmm", "property": "magnetic moments under pressure", "method": {"name": "r²SCAN, from cells of slightly less and more volume with the shape and atoms relaxed, at 0 K", "program": "dft", "known_error": "In our tests of r²SCAN on three strongly magnetic metals, the net moment's fall with pressure was within 12% of the measured one in two of them, but three times too small in YFe₂, and in 29 crystals whose d ln m/d ln V was 1 or more, another meta-GGA found no magnetic order in half, and typically differed by a factor of two in the rest."}, "notes": ["The remaining notes are on the crystal's structure and ground state.", "r²SCAN can give a metal moments that are too large, or that the real one lacks, and can choose the wrong order."], "structure": {"cell": {"a": 3.928, "c": 11.772}, "sites": [["Sc", "1a", 0, 0, 0], ["Mn", "2g", 0, 0, 0.3367], ["Pd", "1c", 0.5, 0.5, 0], ["Pd", "2e", 0, 0.5, 0.5], ["Pd", "2h", 0.5, 0.5, 0.3348], ["Pd", "4i", 0, 0.5, 0.1706]], "relaxed_in": "r²SCAN", "starting_structure": "a calculated one from the Alexandria database"}, "values": {"log_moment_slope_with_log_volume": 0.21, "hydrostatic_bulk_modulus_GPa": 160}, "ground_state": {"method": "r²SCAN", "program": "dft", "energy_above_hull_meV_per_atom": 5, "magnetic_order": "antiferromagnetic"}, "notes_on_the_results": {"notes": ["With 2% less and more volume (steps of 0.02 in ln V), and the shape and atoms relaxed, in the same magnetic order, the pressure changes by +3.37 and −3.04 GPa, which is a bulk modulus of 160 GPa. Each 1% of volume changes a by 0.33% and c by 0.33%.", "The integral of the spin density's size, which is 0.86 μB per atom, changes by −0.44% when squeezed and by +0.40% when stretched, so d ln m/d ln V is 0.21."]}, "run_times": {"this_property": ["r²SCAN relaxation in a fixed cell, 7 runs (24 atoms, 324 k-points, spin-polarised): from 68 s (1 step) to 3.5 min (3 steps) on 16 vCPUs (Intel Xeon), summing to 15 min."]}}